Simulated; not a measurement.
{"step": "CoCp(CO)2* → Co(cyclo[CCHCHCHCH])(CO)2* + H*", "abbreviations": {"Cp": "cyclopentadienyl, C5H5"}, "face": "Co(0001)", "about": "Part of a network of reactions for the thermal atomic layer deposition of Co on itself. The slab was cut from the crystal at rev-vdW-DF2's lattice (a = 2.478, c = 4.003 Å), and is 6.0 Å thick, with its lowest 50% of atoms held. It's a magnet in rev-vdW-DF2, with up to 1.7 μB on an atom, and the learned potentials that proposed its structures take no spin. In rev-vdW-DF2's tests of this slab with Cl, CO and an adatom, a finer k-mesh than the energies' moved an energy of adsorption by up to 0.02 eV (1.2%), a wider cell (where the site was the same) by 0.01 eV (0.7%), and more held layers by 0.02 eV (0.9%), where the percentages are of those energies' mean size. r²SCAN+rVV10 makes the clean slab a stronger magnet than rev-vdW-DF2 does (1.80 μB an atom against 1.67), and can stand apart on it: counted from CH₄ and H₂, it puts a C atom 0.67 eV higher, against at most 0.13 on the pure metals without spin.", "method": "Plane-wave PAW DFT in our DFT code. rev-vdW-DF2 made the structures and vibrations, from starts that learned potentials proposed, and r²SCAN+rVV10, optB88-vdW and RPBE are single points on those structures. optB88-vdW is close kin to rev-vdW-DF2, so their agreement shows little, and RPBE has no dispersion, so it binds large fragments too weakly. A star marks what is adsorbed. Each fragment is alone in its cell on a clean face, where a film that grows is crowded and rough. Energies are electronic, with no zero-point energy unless they say so. The slab is Co100, with its lowest 50 atoms held, in a cell of 1.33 nm² by 22.5 Å, with a dipole correction. Its k-mesh is 2×2 shifted for structures and 2×2 shifted for energies, which are extrapolated from a Gaussian smearing of 0.2 eV. Each energy had a search for lower electronic states. rev-vdW-DF2's also tested for a magnet, and the other methods have spin only where it found one. Wavenumbers are with the slab held still, so by the reduced mass the stretch of a bond to one of its atoms is too low, by up to about half where that atom is much the lighter. Reactants and products are each at their lowest found, and apart, from runs that aren't among those timed here. For a metal complex that any cycle doses, a whole silane, H2, O2, O3 and N2O, that is only among the forms in which it lands from the gas. Free molecules and solids were relaxed in rev-vdW-DF2 too, in cells and meshes of their own, and each method has one cutoff for them and the slab. Atoms count as bonded within 1.22 times the sum of their covalent radii plus 0.1 Å, and hollows of different stacking aren't told apart.", "search": "The learned potential PET-MAD began 18 scans and 40 guesses with the bonds half made, and refined the lowest, which it also tried at 24 other places. Another learned potential climbed from 32 copies of the lowest tops. DFT tried 4 of the lowest paths, and a lower one may exist. Moves between sites and conformers are taken to be faster than the step. One calculator jumped between all these structures, which is the likely cause of any warning on its trajectory's energy.", "known_errors": ["Against 15 barriers of small molecules on Ru, Rh, Ir and NiAl, derived from measurements (three are those of functionals that match molecular beams, one of them RPBE), the mean absolute error was 0.41 eV (46% of the mean size) in rev-vdW-DF2, 0.50 (55%) in r²SCAN+rVV10, 0.35 (39%) in optB88-vdW and 0.16 (18%) in RPBE. On average rev-vdW-DF2 put the 7 from the gas 0.56 eV (77%) too low, the 5 splittings on the surface 0.29 eV (31%) too low and the 3 recombinations 0.28 eV (22%) too high. In rev-vdW-DF2, 29 differences between them of over 0.2 eV (0.87 on average) were 58% off, and 86% had the right sign. So rev-vdW-DF2 missed our pass mark (0.2 eV and 25%, with differences under 50% off and 85% right in sign). RPBE met it. Trends between faces are barely tested. No measured case had a halogen, a precursor or a large ligand, or was on Mo or a silicide.", "In all 26 whole reactions that were checked against tabulated enthalpies (of metal halides, carbonyls and RuO₄), all four methods put the way from the gaseous precursor to the film too far uphill, by a mean 1.6 to 1.9 eV a molecule (47% to 57% of the mean size). Their spread doesn't show this error, and how it's shared among the steps is unknown.", "A random 162 steps were searched again on PET-MAD alone, about three times as hard and from another seed. In rev-vdW-DF2 its top was over 0.1 eV lower (about 14% of a typical barrier) in 24, and that much higher in 11. Only 10 of the lower ones were converged saddles that lead to the products, and those were at most 0.5 eV lower.", "As a test of the program alone, VASP made r²SCAN+rVV10 single points on the same structures for 1099 steps of smaller fragments without spin. Its barriers differed from our DFT code's by a mean 0.004 eV (0.6% of their mean size), and by at most 0.03."], "outcome": "The top is a saddle that was converged on DFT's forces, with a negative curvature along its mode. DFT relaxations from its two sides gave the structures before and after it. Those could stop at 0.05 eV/Å, so either may be a shelf and no true minimum.", "top_above_the_reactants_eV": {"rev-vdW-DF2": 0.84, "r²SCAN+rVV10": 0.93, "optB88-vdW": 0.95, "RPBE": 1.12, "range": "0.28 eV, 29% of their mean size (0.11 eV without RPBE)"}, "top_above_the_free_molecule_eV": {"rev-vdW-DF2": -1.73, "r²SCAN+rVV10": -1.78, "optB88-vdW": -1.51, "RPBE": 0.65, "range": "2.43 eV, 171% of their mean size (0.27 eV without RPBE)", "signs": "differ, but only by RPBE's"}, "reaction_energy_eV": {"rev-vdW-DF2": -0.09, "r²SCAN+rVV10": -0.01, "optB88-vdW": 0.01, "RPBE": 0.47, "range": "0.56 eV, 386% of their mean size (0.10 eV without RPBE)", "signs": "differ, but only by RPBE's"}, "rates": {"about": "By transition-state theory, at kT/h over the highest in free energy of the top and the two sides, with no tunnelling, diffusion or count of equivalent paths. Where two fragments meet, a constant is per site, and is to be multiplied by both coverages. The adsorbate's atoms vibrate harmonically on a rigid slab, with imaginary modes and those under 50 cm⁻¹ raised to that, which understates the entropy of what is loosely bound.", "°C": [200, 300, 400], "forward": {"rev-vdW-DF2_zero_point_change_to_the_top_eV": -0.2, "rev-vdW-DF2_prefactor_over_the_top_at_300_°C_per_s": "7.3e+12", "log10_rate_constant_per_s": {"rev-vdW-DF2": [6.0, 7.2, 8.2], "r²SCAN+rVV10": [5.1, 6.5, 7.6], "optB88-vdW": [4.8, 6.3, 7.4], "RPBE": [3.1, 4.9, 6.1], "range": [2.9, 2.3, 2.1], "range_without_RPBE": [1.2, 0.9, 0.8]}}, "backward": {"rev-vdW-DF2_zero_point_change_to_the_top_eV": 0.0, "rev-vdW-DF2_prefactor_over_the_top_at_300_°C_per_s": "1.2e+13", "log10_rate_constant_per_s": {"rev-vdW-DF2": [3.0, 4.8, 6.1], "r²SCAN+rVV10": [3.0, 4.8, 6.1], "optB88-vdW": [3.0, 4.8, 6.1], "RPBE": [6.1, 7.4, 8.3], "range": [3.1, 2.6, 2.2], "range_without_RPBE": [0.0, 0.0, 0.0]}}, "from_the_gas": {"about": "Of an ideal gas that is trapped at every collision, and then either leaves or takes this step, on 15 sites a nm².", "collisions_per_site_and_s_at_10_Pa": [6000.0, 5500.0, 5000.0], "log10_chance_per_collision": {"rev-vdW-DF2": [0.0, 0.0, 0.0], "r²SCAN+rVV10": [0.0, 0.0, 0.0], "optB88-vdW": [0.0, 0.0, 0.0], "RPBE": [-11.1, -10.1, -9.4], "range": [11.1, 10.1, 9.4], "range_without_RPBE": [0.0, 0.0, 0.0]}}}, "in_rev-vdW-DF2": {"apart": {"CoCp(CO)2*": "Co to 3 Co; C to 3 Co (×2); O to 1 Co (×2)", "Co(cyclo[CCHCHCHCH])(CO)2*": "Co to 3 Co; C to 1 Co (×6); C to 3 Co", "H*": "H to 3 Co"}, "along_the_path": {"before": {"eV_against_the_top_on_the_structures_mesh": -0.83, "parting_C4–H5_Å": 1.09, "bonded": "Co to 3 Co; C to 3 Co (×2); O to 1 Co (×2)"}, "top": {"eV_against_the_top_on_the_structures_mesh": 0.0, "parting_C4–H5_Å": 1.59, "bonded": "Co to 3 Co; C to 1 Co; H to 1 Co; C to 3 Co (×2); O to 1 Co (×2)"}, "after": {"eV_against_the_top_on_the_structures_mesh": -0.31, "parting_C4–H5_Å": 2.36, "bonded": "Co to 3 Co; C to 1 Co; H to 3 Co; C to 3 Co (×2); O to 1 Co (×2)"}}, "at_the_top": {"bonds_to_the_slab_Å": {"Co1–Co(s)": [2.43, 2.43, 2.54], "C4–Co(s)": [1.95], "H5–Co(s)": [1.58], "C12–Co(s)": [1.99, 2.03, 2.12], "O13–Co(s)": [2.14], "C14–Co(s)": [1.99, 2.03, 2.11], "O15–Co(s)": [2.14]}, "own_bonds_Å": {"Co1–C2": 2.09, "Co1–C4": 2.05, "C2–C4": 1.45, "Co1–C6": 2.09, "C4–C6": 1.45, "Co1–C8": 2.11, "C6–C8": 1.43, "Co1–C10": 2.11, "C2–C10": 1.43, "C8–C10": 1.42, "Co1–C12": 1.88, "C12–O13": 1.24, "Co1–C14": 1.88, "C14–O15": 1.24}, "bader_charge_e": -1.19, "bader_charges_e": {"Co1": 0.56, "C2": -0.1, "C4": -0.24, "C6": -0.1, "C8": -0.08, "C10": -0.08, "C12": 0.39, "O13": -1.07, "C14": 0.39, "O15": -1.07}, "work_function_eV": {"clean": 5.22, "with_it": 4.63}, "d_band_centre_of_the_bonded_atoms_when_clean_eV": -1.39, "moment_of_the_cell_μB": {"clean": 165.6, "with_it": 162.9}, "largest_move_of_a_slab_atom_Å": 0.31, "wavenumbers_cm-1": "953i 64 71 110 135 137 167 170 222 225 231 254 334 337 355 366 388 418 429 442 525 558 600 797 804 821 824 856 889 1000 1016 1047 1103 1163 1270 1304 1362 1397 1484 1503 1577 3098 3099 3139 3151", "structure_Å": "Co1 0.00 0.00 2.01; C2 1.91 0.22 2.82; H3 2.60 1.03 2.56; C4 1.78 -1.03 2.10; H5 2.99 -1.73 1.36; C6 0.76 -1.77 2.82; H7 0.41 -2.77 2.56; C8 0.23 -0.96 3.87; H9 -0.58 -1.23 4.54; C10 0.95 0.27 3.87; H11 0.78 1.11 4.54; C12 -1.71 -0.62 1.54; O13 -2.60 -1.22 2.15; C14 -0.31 1.79 1.53; O15 -0.23 2.86 2.14; Co(s) -0.42 -1.27 -0.02; Co(s) -1.63 0.94 0.31; Co(s) 0.89 1.00 -0.02; Co(s) 2.08 -1.20 0.18; Co(s) -2.93 -1.23 0.03; Co(s) -0.40 3.15 0.03"}}, "notes": ["Whatever has over nine atoms other than H is in a wider cell than the rest. Each energy is taken against its own cell's clean slab."], "doubts": ["Some of these results are doubtful; see the notes after them."], "notes_on_the_results": {"doubts": ["CoCp(CO)2* changes the cell's moment by -2.1 μB in rev-vdW-DF2, but by +0.0 in r²SCAN+rVV10, so their magnetic states may differ.", "Co(cyclo[CCHCHCHCH])(CO)2* has a ligand that touches its Co only by another atom than the usual C, which is 2.37 Å away.", "Co(cyclo[CCHCHCHCH])(CO)2* changes the cell's moment by -2.9 μB in rev-vdW-DF2, but by +1.1 in r²SCAN+rVV10, so their magnetic states may differ.", "Co(cyclo[CCHCHCHCH])(CO)2* has a ring that lies on the slab, and holds its Co by only one carbon, so it's well on the way to splitting.", "The top changes the cell's moment by -2.7 μB in rev-vdW-DF2, but by -0.2 in r²SCAN+rVV10, so their magnetic states may differ."]}, "run_times": ["a search for a fragment's poses with the learned potential PET-MAD (115 atoms): 2,870 s on 16 vCPUs (Intel Xeon).", "a search for a step's saddles with the learned potential PET-MAD (115 atoms): 1,266 s on 16 vCPUs (AMD EPYC).", "rev-vdW-DF2 search for a saddle and its ends in our DFT code, with the learned potential PET-MAD choosing the steps, 2 runs (115 atoms): 4,385 to 7,104 s each on 16 vCPUs (Intel Xeon).", "rev-vdW-DF2 relaxation of a slab in our DFT code (100 atoms): 225 s on 16 vCPUs (AMD EPYC).", "rev-vdW-DF2 single point on a slab in our DFT code, with a search for lower electronic states, 3 runs (100 to 115 atoms): 259 to 408 s each on 16 vCPUs (AMD EPYC, Intel Xeon).", "r²SCAN+rVV10 single point on a slab in our DFT code, with a search for lower electronic states, 2 runs (100 to 115 atoms): 455 to 526 s each on 16 vCPUs (AMD EPYC).", "optB88-vdW single point on a slab in our DFT code, with a search for lower electronic states, 2 runs (100 to 115 atoms): 285 to 433 s each on 16 vCPUs (AMD EPYC).", "RPBE single point on a slab in our DFT code, with a search for lower electronic states, 2 runs (100 to 115 atoms): 262 to 281 s each on 16 vCPUs (AMD EPYC).", "searches for saddles and their ends with a learned potential, and not DFT (115 atoms): 32 s on one shared H100.", "rev-vdW-DF2 force constants of an adsorbate by finite differences in our DFT code, 3 runs (115 atoms): 1,768 to 2,646 s each on 16 vCPUs (AMD EPYC, Intel Xeon)."]}